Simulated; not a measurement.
{"step": "Rh(C2H4)2(acac)* → Rh(C2H4)(acac)* + C2H4*", "covered_by": "CO*, 13 in the cell, or 7.3 a nm²", "abbreviations": {"acac": "acetylacetonate, C5H7O2"}, "face": "Rh(211)", "about": "Part of a network of reactions for the thermal atomic layer deposition of Rh on itself. The slab was cut from the crystal at rev-vdW-DF2's lattice (a = 3.811 Å), and is 8.4 Å thick, with its lowest 50% of atoms held. It has (111) terraces three atoms wide, between (100) steps. In rev-vdW-DF2's tests of this slab with Cl, CO and an adatom, a finer k-mesh than the energies' moved an energy of adsorption by up to 0.02 eV (1.3%), a wider cell (where the site was the same) by 0.006 eV (0.4%), and more held layers by 0.03 eV (1.7%), where the percentages are of those energies' mean size. The clean slab has no moment in rev-vdW-DF2, but r²SCAN+rVV10 has a magnetic state that is 2 meV an atom lower, which isn't used.", "method": "Plane-wave PAW DFT in our DFT code. rev-vdW-DF2 made the structures and vibrations, from starts that learned potentials proposed, and r²SCAN+rVV10, optB88-vdW and RPBE are single points on those structures. optB88-vdW is close kin to rev-vdW-DF2, so their agreement shows little. RPBE has no dispersion, so it binds large fragments too weakly, to the slab and to each other. A star marks what is adsorbed. Energies are electronic, with no zero-point energy unless they say so. PET-MAD ran with D3 dispersion. The slab is Rh120, with its lowest 60 atoms held, in a cell of 1.78 nm² by 27.5 Å, with a dipole correction. Its k-mesh is 2×2 shifted for structures and 2×2 shifted for energies, which are extrapolated from a Gaussian smearing of 0.2 eV. Each energy had a search for lower electronic states. rev-vdW-DF2's also tested for a magnet, and the other methods have spin only where it found one. In a bond or a structure the slab's atoms are marked (s) and the layer's (l), and z is from the slab's highest atom under the layer alone. Atoms count as bonded within 1.22 times the sum of their covalent radii plus 0.1 Å, and hollows of different stacking aren't told apart. Wavenumbers are with the slab held still, so by the reduced mass the stretch of a bond to one of its atoms is too low, by up to about half where that atom is much the lighter. The layer is held still too, so the stretch of a heavy atom's bond to one of its light atoms can be several times too low. The layer's copies are spectators, and whatever the equation names is added to them. Every structure has that same count, which stay whole on the slab but are arranged anew, and its energy is taken against the layer alone, as its own search arranged it, which needn't be the lowest way. What is added can squeeze the spectators into the rest of a small cell, which can cost more than on a wide face at this coverage. Only a metal atom that is added, bare or in a complex, may bond to spectators, and not if one of its ligands is their like. Any other bond to one counts as another species, and so as another step. Whether such a layer would form, or last at a process's temperature, isn't tested here. Each reactant and product is at its lowest found, in a cell of its own with the whole layer. But Rh(C2H4)2(acac)* was sought by landing the free molecule, so a lower form may lie behind a barrier. A path may pass through such a form, and the values still count from the given one.", "the_layer_alone_in_rev-vdW-DF2": {"copies_by_their_bonds": {"C to 2 Rh": 9, "C to 3 Rh": 4}}, "search": "The learned potential PET-MAD began 32 scans, tried tops in 96 further arrangements of the spectators, and refined the lowest. Another search began from a low pose of Rh(C2H4)2(acac)* that DFT had relaxed. DFT tried only the lowest few paths, and a lower one may exist. Moves between sites, of the spectators too, are taken to be faster than the step.", "known_errors": ["Against 15 barriers of small molecules on Ru, Rh, Ir and NiAl, derived from measurements (three are those of functionals that match molecular beams, one of them RPBE), the mean absolute error was 0.41 eV (46% of the mean size) in rev-vdW-DF2, 0.50 (55%) in r²SCAN+rVV10, 0.35 (39%) in optB88-vdW and 0.16 (18%) in RPBE. On average rev-vdW-DF2 put the 7 from the gas 0.56 eV (77%) too low, the 5 splittings on the surface 0.29 eV (31%) too low and the 3 recombinations 0.28 eV (22%) too high. In rev-vdW-DF2, 29 differences between them of over 0.2 eV (0.87 on average) were 58% off, and 86% had the right sign. So rev-vdW-DF2 missed our pass mark (0.2 eV and 25%, with differences under 50% off and 85% right in sign). RPBE met it. Trends between faces are barely tested. No measured case had a halogen, a precursor or a large ligand, or was on Mo or a silicide.", "In all 26 whole reactions that were checked against tabulated enthalpies (of metal halides, carbonyls and RuO₄), all four methods put the way from the gaseous precursor to the film too far uphill, by a mean 1.6 to 1.9 eV a molecule (47% to 57% of the mean size). Their spread doesn't show this error, and how it's shared among the steps is unknown.", "That check is of clean faces. Among spectators only two values were checked, water's binding among O on Ru and CO's barrier to burning among O on Rh (with 0.44 of a layer, against the measured 0.5), and the mean absolute error was 0.18 eV (20% of the mean size) in rev-vdW-DF2, 0.33 (37%) in r²SCAN+rVV10, 0.18 (21%) in optB88-vdW and 0.27 (30%) in RPBE. These are too few for a pass.", "A lower arrangement may exist. A fragment that is no step's reactant has seldom had such a start.", "Of 161 random states and tops on covered faces, a search twice as long from another seed found one lower by over 0.1 eV for 29 (18%), by 1.12 eV at most, and only a higher one for 25. It found one for 1 of the 2 that had none.", "In 14 random cases with no spin in the narrower cells, VASP's r²SCAN+rVV10 gave the saddles' heights over their two ends within 0.008 eV of this program's on average (1.0% of their mean size), and 0.04 eV at worst."], "outcome": "The top is a saddle that was converged on DFT's forces, with a negative curvature along its mode. DFT relaxations from its two sides gave the structures before and after it. Those could stop at 0.05 eV/Å, so either may be a shelf and no true minimum. It's the highest point of a path of several stages, not all of which DFT followed. The reactants are still whole on both sides of this saddle, so it only changes how they're bound. A further search went on from there towards the products, and its top lies 0.45 eV lower in rev-vdW-DF2.", "top_above_the_reactants_eV": {"covered": {"rev-vdW-DF2": 0.97, "r²SCAN+rVV10": 0.81, "optB88-vdW": 1.1, "RPBE": 2.3, "range": "1.49 eV, 115% of their mean size (0.29 eV without RPBE)"}, "clean": {"r²SCAN+rVV10": 0.37, "optB88-vdW": 0.3, "RPBE": 0.38}}, "top_above_the_free_molecule_eV": {"covered": {"rev-vdW-DF2": -0.63, "r²SCAN+rVV10": -1.3, "optB88-vdW": -0.74, "RPBE": 3.44, "range": "4.74 eV, 310% of their mean size (0.67 eV without RPBE)", "signs": "differ, but only by RPBE's"}, "clean": {"r²SCAN+rVV10": -3.01, "optB88-vdW": -2.46, "RPBE": 0.35}}, "entrance": "PET-MAD pressed the molecule through the layer onto the slab and lifted it off in several ways, and DFT relaxed only the highest point of the lowest one or two, with the height of its centre held and springs that keep its bonds from stretching far, which can raise it. A point whose layer then moved by over 0.8 Å is passed over, so the easiest way in may be lower. It lay 2.7 Å from the slab, and at -0.24 eV against the free molecule in rev-vdW-DF2. So no clear barrier over the gas was seen, but the potential may hide one further in. The layer moved by up to 0.3 Å in that relaxation, so a point further in may lie higher.", "rates": {"about": "By transition-state theory, at kT/h over the highest in free energy of the top and the two sides, with no tunnelling, diffusion or count of equivalent paths. Where two fragments meet, a constant is per site, and is to be multiplied by both coverages. The adsorbate's atoms vibrate harmonically on a rigid slab, with imaginary modes and those under 50 cm⁻¹ raised to that, which understates the entropy of what is loosely bound. They leave out the layer's own vibrations and the entropy of its arrangements. The products apart have no energy here, so no rise to them is counted.", "°C": [200, 300, 400], "forward": {"rev-vdW-DF2_zero_point_change_to_the_top_eV": -0.02, "rev-vdW-DF2_prefactor_over_the_top_at_300_°C_per_s": "5.5e+11", "log10_rate_constant_per_s": {"rev-vdW-DF2": [1.6, 3.4, 4.7], "r²SCAN+rVV10": [3.4, 4.9, 5.9], "optB88-vdW": [0.3, 2.3, 3.7], "RPBE": [-12.6, -8.3, -5.3], "range": [16.0, 13.2, 11.2], "range_without_RPBE": [3.1, 2.6, 2.2]}}, "from_the_gas": {"about": "Of an ideal gas that is trapped at every collision, and then either leaves or takes this step, on 15 sites a nm². It assumes a free way to where the path begins, which may be a ready hole in the layer, so the real chance may be orders of magnitude lower.", "collisions_per_site_and_s_at_10_Pa": [5000.0, 4600.0, 4200.0], "log10_chance_per_collision_if_the_way_in_is_free": {"rev-vdW-DF2": [-1.1, -2.1, -2.8], "r²SCAN+rVV10": [0.0, 0.0, 0.0], "optB88-vdW": [-0.2, -1.2, -2.0], "RPBE": [-44.4, -37.9, -33.3], "range": [44.4, 37.9, 33.3], "range_without_RPBE": [1.1, 2.1, 2.8]}}}, "in_rev-vdW-DF2": {"apart": {"Rh(C2H4)2(acac)*": "C to 1 Rh (×2); O to 1 Rh"}, "along_the_path": {"before": {"eV_against_the_top_on_the_structures_mesh": -0.12, "parting_Rh1–C5_Å": 2.15, "bonded": "Rh to 2 Rh; C to 1 Rh (×3); O to 1 Rh"}, "top": {"eV_against_the_top_on_the_structures_mesh": 0.0, "parting_Rh1–C5_Å": 2.14, "bonded": "Rh to 3 Rh; C to 1 Rh (×3); O to 1 Rh"}, "after": {"eV_against_the_top_on_the_structures_mesh": -0.45, "parting_Rh1–C5_Å": 2.13, "bonded": "Rh to 3 Rh; C to 1 Rh (×3); O to 1 Rh (×2)"}}, "at_the_top": {"bonds_to_the_slab_Å": {"Rh1–Rh(s)": [2.66, 2.76, 3.01], "C8–Rh(s)": [2.2], "C20–Rh(s)": [2.22], "C22–Rh(s)": [2.3], "O27–Rh(s)": [2.06]}, "own_bonds_Å": {"Rh1–C2": 2.18, "Rh1–C5": 2.14, "C2–C5": 1.41, "Rh1–C8": 2.48, "Rh1–C11": 2.09, "C8–C11": 1.43, "C14–C18": 1.49, "Rh1–O19": 2.09, "C18–O19": 1.28, "C18–C20": 1.45, "C20–C22": 1.44, "C22–C23": 1.5, "Rh1–O27": 2.23, "C22–O27": 1.33}, "bader_charge_e": 0.27, "bader_charges_e": {"Rh1": 0.61, "C2": -0.08, "C5": -0.07, "C8": -0.16, "C11": -0.06, "C14": 0.01, "C18": 0.76, "O19": -1.07, "C20": -0.11, "C22": 0.57, "C23": 0.02, "O27": -1.01}, "work_function_eV": {"the_layer_alone": 6.81, "with_it": 5.57}, "wavenumbers_cm-1": "123i 70 76 88 92 102 114 132 145 154 180 185 190 228 236 242 248 262 270 311 323 368 386 418 450 464 484 552 577 619 645 679 811 820 826 882 883 897 901 909 957 964 978 991 992 1005 1024 1152 1153 1186 1198 1199 1218 1272 1333 1350 1353 1367 1404 1409 1415 1423 1427 1438 1450 1487 2841 2886 2926 3003 3013 3030 3037 3052 3074 3074 3088 3094 3097 3130 3146", "to_the_nearest_spectators_Å": ["H26–O(l) 2.18", "H10–O(l) 2.34", "H7–O(l) 2.38"], "structure_Å": "Rh1 0.00 0.00 1.94; C2 -1.12 -0.83 3.61; H3 -0.52 -0.89 4.52; H4 -2.04 -0.24 3.70; C5 -1.01 -1.77 2.58; H6 -0.30 -2.60 2.66; H7 -1.86 -1.96 1.92; C8 2.27 -1.01 1.87; H9 2.54 -2.08 1.77; H10 3.02 -0.29 1.53; C11 1.61 -0.66 3.09; H12 1.34 -1.48 3.76; H13 1.94 0.25 3.60; C14 -3.12 2.97 2.47; H15 -3.08 3.97 2.91; H16 -3.80 3.01 1.59; H17 -3.56 2.25 3.17; C18 -1.78 2.49 2.01; O19 -1.69 1.22 1.86; C20 -0.72 3.47 1.92; H21 -1.01 4.44 2.32; C22 0.68 3.15 2.07; C23 1.55 3.99 2.94; H24 1.41 3.65 3.99; H25 1.29 5.06 2.89; H26 2.61 3.86 2.69; O27 1.13 1.92 1.85; Rh(s) -1.01 -0.33 -0.88; Rh(s) 0.85 1.43 -0.14; Rh(s) 1.36 -1.23 -0.12; Rh(s) 0.23 3.99 -0.02; O(l) 4.27 5.00 1.85; O(l) 5.33 -0.49 1.90; O(l) -4.00 -1.01 2.32"}}, "notes": ["Rh(C2H4)2(acac)* is bound differently on the clean face (Rh to 2 Rh; C to 1 Rh (×3); H to 1 Rh; O to 1 Rh (×2)), so the two faces' values are of unlike states.", "In RPBE the reactant lies above the free molecule at this structure, so barriers and rates from that state mean little there."], "run_times": ["a search for a fragment's layers with the learned potential PET-MAD (192 atoms): 8,826 s on 16 vCPUs (AMD EPYC).", "anneals by molecular dynamics, and relaxations with a learned potential, and not DFT (146 atoms): 90 s on one shared H100.", "relaxations with a learned potential, and not DFT (146 atoms): 2 s on one shared H100.", "rev-vdW-DF2 relaxation of a slab in our DFT code, 4 runs (146 atoms): 480 to 1,630 s each on 16 vCPUs (AMD EPYC, Intel Xeon).", "rev-vdW-DF2 single point on a slab in our DFT code, with a search for lower electronic states, 4 runs (146 to 173 atoms): 110 to 918 s each on 16 vCPUs (AMD EPYC, Intel Xeon 6975P-C).", "a search for a fragment's poses with the learned potential PET-MAD (147 atoms): 2,095 s on 16 vCPUs (AMD EPYC).", "a search for a step's saddles with the learned potential PET-MAD, 4 runs (147 to 173 atoms): 4,394 to 9,056 s each on 16 vCPUs (AMD EPYC, Intel Xeon).", "a search for a fragment's poses among spectators with the learned potential PET-MAD (173 atoms): 3,590 s on 16 vCPUs (Intel Xeon).", "rev-vdW-DF2 search for a saddle and its ends in our DFT code, with the learned potential PET-MAD choosing the steps, 3 runs (173 atoms): 5,143 to 7,426 s each on 16 vCPUs (AMD EPYC, Intel Xeon).", "r²SCAN+rVV10 single point on a slab in our DFT code, with a search for lower electronic states, 2 runs (146 to 173 atoms): 307 to 517 s each on 16 vCPUs (AMD EPYC, Intel Xeon 6975P-C).", "optB88-vdW single point on a slab in our DFT code, with a search for lower electronic states, 2 runs (146 to 173 atoms): 131 to 224 s each on 16 vCPUs (AMD EPYC, AMD EPYC 9755).", "RPBE single point on a slab in our DFT code, with a search for lower electronic states, 2 runs (146 to 173 atoms): 181 to 243 s each on 16 vCPUs (AMD EPYC 9755, Intel Xeon).", "rev-vdW-DF2 force constants of an adsorbate by finite differences in our DFT code, 5 runs (173 atoms): 3,367 to 4,226 s each on 16 vCPUs (AMD EPYC 9755, Intel Xeon Platinum 8488C)."]}